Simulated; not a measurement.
{"formula": "SrPd2GaAs", "space_group": "P4/nmm", "property": "Bader charges", "method": {"name": "r²SCAN, with Bader's analysis of the density", "program": "our DFT code", "known_error": "In our tests on over 100 crystals, our DFT code's and VASP's mean charges of an element differed by 0.01 e in the median, and by about 0.3 e at most, in perchlorates, where our DFT code's match a calculation with all the electrons."}, "notes": ["Sites are numbered by element in the order of the structure's list, and are given only where an element's atoms differ by 0.05 e or more.", "A Bader charge is not an oxidation state: in a salt it's usually smaller, and in an alloy it also counts how the atoms share the space.", "Our own script averages the atoms' charges, and gives any maximum of the density on a bond between two like atoms of a non-metal or metalloid to those atoms.", "Electrons between the atoms, as in an electride, count as an atom's unless the density has a maximum there."], "structure": {"origin_choice": 2, "cell": {"a": 4.33, "c": 10.542}, "sites": [["Sr", "2c", 0.25, 0.25, 0.2421], ["Pd", "2a", 0.75, 0.25, 0], ["Pd", "2c", 0.25, 0.25, 0.6282], ["Ga", "2b", 0.75, 0.25, 0.5], ["As", "2c", 0.25, 0.25, 0.8678]], "relaxed_in": "r²SCAN", "starting_structure": "a calculated one from the Open Quantum Materials Database"}, "values": {"mean_charges_e": {"Sr": 1.41, "Pd": -0.61, "Ga": 0.25, "As": -0.45}, "charges_of_unlike_sites_e": {"Pd1": -0.3, "Pd2": -0.91}, "mean_basin_volumes_Å3": {"Sr": 18.1, "Pd": 21.2, "Ga": 17.2, "As": 21.1}}, "ground_state": {"method": "r²SCAN", "program": "our DFT code", "energy_above_hull_meV_per_atom": 97, "magnetic_order": "none"}, "run_times": {"this_property": ["Our DFT code, r²SCAN single point with Bader charges (10 atoms, 432 k-points): 18 s on 4 vCPUs (AMD EPYC)."]}}